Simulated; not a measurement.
{"formula": "Na3Pu3VS8", "space_group": "R-3m", "property": "orbital make-up of the electronic states", "method": {"name": "r²SCAN, with Löwdin's projections of the states", "program": "our DFT code", "known_error": "In our tests on 61 crystals, our DFT code and VASP agreed within 0.05 eV on a centre and 1 point on a share nine times in ten, but another choice of orbitals often changes a share by 10 to 60% of itself, and typically moves a centre by 0.1 eV, or by 0.3 for an early metal's d and 0.7 for a metal's p."}, "notes": ["Our DFT code projects the states on free atoms' orbitals, made orthogonal by Löwdin's method, and our own script averages over energy, so counts and shares are approximate.", "A shell's centre is the mean energy of the middle 80% of its filled states, over all its element's atoms, and its marks are the means around their 10% and 90% points. Its count includes its share of the bonds, so a formally empty shell has one too.", "Energies are from the Fermi level, and states are counted down to −12 eV, or −17 for Pu 6d, V 3d and S 3p. A shell may have gaps between its marks, so its centre is a mean and needn't be a level. Weight in a distant band can pull a mark far out, and the centre too.", "In reality the 5f states of Pu are much changed by spin–orbit coupling and by correlation, which are left out, so their figures are only a rough guide.", "Densities of states are of both spins, and are converged to about 5%, except beside narrow peaks and in dips. Those at the Fermi level are averaged over about 0.1 eV, so beside a steep edge they take in its tail.", "The rest of the states lies in shells that aren't named, such as most elements' outer s, or in no orbital, as between the atoms. Most metals' empty p shells aren't projected on, so their neighbours' counts and shares take in part of that weight.", "The d shell of Pu is wide enough to take in part of the neighbours' states, so its weight in the filled states and at the Fermi level can be too high.", "The remaining notes are on the crystal's structure and ground state.", "A partly filled 5f shell has several states in r²SCAN, and a calculation can end in one that is up to 0.1 eV per atom above the lowest, with another gap and another ranking of the magnetic orders.", "r²SCAN puts the filled 5f levels of plutonium too high and the empty ones too low, which can close a gap, and then makes its magnetic order unreliable.", "Without a U, r²SCAN can turn an insulating sulfide or selenide with moments into a metal, as r²SCAN did GaV₄S₈ in our tests, though most such metals had no gap in HSE06 either.", "r²SCAN can give a metal moments that are too large, or that the real one lacks, and can choose the wrong order."], "caution": "The crystal's structure or ground state is in some doubt; see the notes after the results.", "values": {"filled_shells": {"Pu 6d": {"electrons_per_atom": 2.1, "centre_eV": null, "lower_mark_eV": null, "upper_mark_eV": -2.3}, "Pu 5f": {"electrons_per_atom": 5.2, "centre_eV": -1.31, "lower_mark_eV": -2.7, "upper_mark_eV": -0.4}, "V 3d": {"electrons_per_atom": 3.5, "centre_eV": -2.05, "lower_mark_eV": -4.5, "upper_mark_eV": -0.5}, "S 3p": {"electrons_per_atom": 4.7, "centre_eV": -3.01, "lower_mark_eV": -4.3, "upper_mark_eV": -1.8}}, "states_at_the_fermi_level_per_eV_per_atom": 0.51, "mean_states_per_eV_per_atom_in_ranges_from_the_fermi_level": {"−1.5 to 0 eV": 0.7, "−0.3 to 0 eV": 0.42, "0 to 0.3 eV": 0.44, "0 to 1.5 eV": 0.4}, "shares_at_the_fermi_level_percent": {"Pu 5f": 94, "S 3p": 3, "V 3d": 2, "Pu 6d": 1, "the rest": 1}, "states_at_the_fermi_level_per_eV_per_atom_of_its_element": {"Pu 6d": 0.035, "Pu 5f": 2.36, "V 3d": 0.14, "S 3p": 0.024}}, "structure": {"cell": {"a": 7.9, "c": 19.854}, "sites": [["Na", "9d", 0.5, 0, 0.5], ["Pu", "9e", 0.5, 0, 0], ["V", "3a", 0, 0, 0], ["S", "6c", 0, 0, 0.255], ["S", "18h", 0.1532, 0.8468, 0.0698]], "relaxed_in": "r²SCAN", "starting_structure": "a calculated one from the Alexandria database"}, "ground_state": {"method": "r²SCAN", "program": "our DFT code", "energy_above_hull_meV_per_atom": 21, "magnetic_order": "ferromagnetic", "kind_of_order_is_decided_in_this_method": false}, "notes_on_the_results": {"notes": ["Part of Pu 6d lies far down, among the s bands, which pull its lower mark down to −12.8 eV, and can pull its centre too, which comes out at −5.29 eV, so neither is given as a value.", "Within 1.5 eV of the Fermi level the density of states, per eV and atom and averaged over about 0.1 eV, is highest (1.47) at −1.15 eV. It stays above half of that from −1.53 to −0.98 eV, which reaches beyond those 1.5 eV. Within 1.5 eV of the Fermi level it is lowest (0.018) at +1.10 eV.", "The remaining notes are on the crystal's structure and ground state.", "The ground state's moments on plutonium are the spins alone, without the orbital moments that spin–orbit coupling brings. The real moments on plutonium, and their order, may be quite different, or they may vanish.", "The magnetic order is undecided, since the lowest states are too close to rank with confidence.", "The V ions lie on a symmetry axis and, by a rough count from the net moment, may have their d level partly filled, and no run started from a Jahn–Teller distortion that alternates from ion to ion. So r²SCAN could have missed a gap that needs such a distortion, or an order of the orbitals or charges.", "Spin–orbit coupling takes the ground state's density of states at the Fermi level from 0.51 to 0.67 per eV per atom. So large a change may come from a sharp peak, and is then unreliable."]}, "run_times": {"this_property": ["Our DFT code, r²SCAN single point with density of states (15 atoms, 6×6×6 k-mesh, 10×10×10 k-mesh for the density of states, spin-polarised): 1.7 min on 16 vCPUs (Intel Xeon)."]}}